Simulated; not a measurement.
{"formula": "La2Au4GeSi3", "space_group": "P-4m2", "property": "surface energy and work function", "of": {"face": "(0 0 1)", "terminations": ["half a plane of Au, with La at 1.24 Å beneath it as cut", "half a plane of Au, with GeSi at 1.31 Å beneath it as cut"]}, "method": {"name": "r²SCAN on a slab", "program": "dft", "known_error": "In our r²SCAN tests, work functions were 0.2 eV too low on average and up to 0.7 (37 faces of 16 crystals), and five elements' mean surface energies within 21% of measurement; compounds' are untested."}, "notes": ["The surface stress is rough: in our test on one face of a metal, it went from 0.8 to 1.9 N/m with the mesh and the thickness.", "The cut leaves half of one plane on each side, and a face that ends in a whole plane can have very different values.", "The cut breaks 10.1 La–Au (3.37 Å), 10.1 La–Ge (3.38 Å), 10.1 La–Si (3.38 Å), 7.6 Au–Si (2.46 to 2.58 Å) and 5.1 Au–Ge (2.58 Å) bonds per nm², for the two new faces together.", "The slab's two sides differ, so its energy and stress are their means, and any pair of numbers is in the order of the terminations.", "The slab is bare and stoichiometric. A learned potential (PET-OMat) chose its cut and starting positions, from which r²SCAN relaxed it, with its middle held. A reconstruction may have been missed, and no other thickness was tried.", "The values leave out spin–orbit coupling."], "structure": {"cell": {"a": 4.44, "c": 10.182}, "sites": [["La", "2g", 0, 0.5, 0.2496], ["Au", "1a", 0, 0, 0], ["Au", "1b", 0.5, 0.5, 0], ["Au", "2g", 0, 0.5, 0.6291], ["Ge", "1c", 0.5, 0.5, 0.5], ["Si", "1d", 0, 0, 0.5], ["Si", "2g", 0, 0.5, 0.8706]], "relaxed_in": "r²SCAN", "starting_structure": "a calculated one from the Alexandria database", "slab": {"atoms": 40, "thickness_A": 20.4, "surface_cell": {"a": 6.28, "b": 6.28, "gamma": 90.0}}}, "values": {"mean_surface_energy_J_per_m2": 1.24, "work_function_eV": [3.58, 4.79], "mean_tensile_surface_stress_averaged_over_directions_N_per_m": 2.4, "outer_atoms_move_out_from_slab_middle_A": [{"Au": -0.14}, {"Au": -0.81}]}, "ground_state": {"method": "r²SCAN", "program": "dft", "energy_above_hull_meV_per_atom": 20, "magnetic_order": "none"}, "notes_on_the_results": {"notes": ["Another cut of this face gives 1.38 J/m², as the mean of its two sides.", "Another cut of this face gives 1.28 J/m²."]}, "run_times": {"this_property": ["The learned potential PET-OMat, first guess at the structure, which DFT may not use (10 atoms): 11 s on 4 vCPUs (AMD EPYC).", "The learned potential PET-OMat, screening and relaxations of candidate slabs, 3 runs (at most 112 atoms): from 44 s (1 face) to 6.3 min (13 faces) on 16 vCPUs (AMD EPYC), summing to 7.8 min.", "r²SCAN relaxation in a fixed cell, 5 runs (cell with vacuum): from 33 s (20 atoms, 81 k-points, 4 steps) to 2.2 min (40 atoms, 36 k-points, 5 steps) on 16 vCPUs, summing to 7.9 min.", "r²SCAN single point, 9 runs: from 13 s (10 atoms, 1,183 k-points) to 74 s (40 atoms, 81 k-points, cell with vacuum) on 16 vCPUs, summing to 6.6 min.", "Together these used 6.0 vCPU-hours.", "These runs were for 5 cuts of its faces together."]}}